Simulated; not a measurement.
{"material": "amorphous Si₀.₈Nb₀.₂O₂.₁ on Si", "family": "amorphous insulators on silicon, germanium and other cubic channels", "design": {"channel": "Si", "host": "Si", "guest": "Nb", "share": 0.2, "nitrogen": 0}, "what": "one periodic stack of amorphous Si₀.₈Nb₀.₂O₂.₁ and Si(001), with two interfaces", "formula": "Nb8O100Si120", "method": "A stack is periodic, with two abrupt interfaces on Si(001), and has no native oxide, interlayer, hydrogen or fixed charge. The insulator has just enough extra anions to take the electrons of the faces' cut bonds. The insulator was melted and quenched between the faces by the learned potential PET-MAD, with every mass set to 25 u, under restraints that keep the channel whole, its back bonds free of anions, the anions apart and the film unpolarised. Then r²SCAN relaxed it for up to about eight steps at one k-point, with the channel's inner planes held, and lined up the two sides by the potentials at their atoms. The insulator's edges are medians over 6 cells of the glass alone, which PET-MAD quenched and r²SCAN relaxed. They are from PBE0 with 1/ε∞ of exact exchange, in one snapshot of PET-MAD's zero-point and 300 K vibrations. The channel's edges are HSE06's at r²SCAN's lattice, with the valence edge raised as spin–orbit coupling raises r²SCAN's. The code is our DFT code, but for the channel's lattice and spin–orbit shift and the glass's ε∞, which are VASP's.", "check_against_measurements": {"summary": "This method failed its check, against internal photoemission from one group on 12 channels and photoemission from seven groups on silicon. Between channels, a change in the insulator's conduction edge over the channel's valence edge was 0.68 eV off (root mean square), where 0.5 was allowed and predicting no change gives 0.70. A change of insulator was 0.69 eV off for electrons, against 0.64, and 0.87 for holes, against 0.92. Without silica, both were about twice as far off as predicting no change. Against internal photoemission, the conduction edges of insulators other than silica lay 0.5 eV too low on silicon, on average, and 0.5 eV too high on germanium. Barriers for holes were 0.7 eV too high on average, and Al₂O₃'s and HfO₂'s on silicon 0.9 to 2.3 eV too high. Nine of the alloy channels weren't compared, SiGe among them. The channel's gap, which the barrier for electrons subtracts, is unchecked, as are the density, the permittivity and the bonds.", "properties": {}}, "caveats": ["The potential feels no long-range field, and it sets where the ions near the interface end up, and so the interface's dipole. Melting eight pairs again in r²SCAN moved their mean barriers by up to 0.7 eV, and the standard errors leave that out.", "A stack has a gap if r²SCAN gives it over 0.3 eV at its one k-point. The others are averaged in, and the mean is unsound if they are the majority.", "By our own rule, a cell is partly crystallised if its cations' strongest Bragg peak is over half a perfect crystal's. Glassy ones have 0.15 to 0.4 of it, and some lie between.", "The hybrid's gaps of these glasses can miss those of real films by about 2 eV either way. Silica's is 9.9 eV against a measured 8.9 (Afanas'ev and Stesmans, 2000)."], "against_photoemission": "This very pair wasn't compared. In the check's SiO₂ on Si, the insulator's conduction edge over the channel's valence edge is 0.11 eV below the median of 3 series of measurements (whose values span 0.2 eV), and the barrier for holes is 1.13 eV above the median of 5 series of measurements (whose values span 0.5 eV). This design may miss by another amount.", "this_stack": {"electron_barrier_ev": 0.596, "hole_barrier_ev": 5.806, "r2scan_gap_at_one_k_point_ev": 0.435}, "mean_of_all_stacks": {"electron_barrier_ev": null, "hole_barrier_ev": null, "percent_with_a_gap": 40.0}, "partly_crystallised": false, "strongest_bragg_peak_of_the_cations": 0.204, "mean_atom_of_the_channel_faces": {"bonds_to_insulator_anions": 2.062, "bonds_to_insulator_cations": 0.0, "bonds_along_the_face": 0.0, "share_with_under_four_bonds": 0.0}, "largest_force_left_ev_angstrom": 0.092, "quench_ps": 13.8, "structure_from_learned_potential": {"lattice_angstrom": [[10.88, 0.0, 0.0], [0.0, 10.88, 0.0], [0.0, 0.0, 33.577]], "sites_fractional": [["Si", 0.9828, 0.0002, 0.4005], ["Si", 0.2528, 0.2609, 0.4093], ["Si", 0.9684, 0.4641, 0.4028], ["Si", 0.2467, 0.78, 0.4024], ["Si", 0.46, 0.9736, 0.4066], ["Si", 0.7596, 0.2625, 0.406], ["Si", 0.4665, 0.4672, 0.4081], ["Si", 0.809, 0.765, 0.4061], ["Si", 0.1196, 0.3656, 0.3652], ["Si", 0.3653, 0.1223, 0.366], ["Si", 0.1221, 0.8888, 0.3598], ["Si", 0.3656, 0.6237, 0.3695], ["Si", 0.6163, 0.3721, 0.3666], ["Si", 0.8665, 0.1329, 0.362], ["Si", 0.6223, 0.863, 0.3728], ["Si", 0.8776, 0.6152, 0.3615], ["Si", 0.9981, 0.2485, 0.3227], ["Si", 0.2514, 0.0052, 0.3216], ["Si", 0.0014, 0.749, 0.323], ["Si", 0.2455, 0.4986, 0.326], ["Si", 0.4966, 0.2456, 0.3252], ["Si", 0.7411, 0.9942, 0.3265], ["Si", 0.4989, 0.7445, 0.3278], ["Si", 0.7417, 0.4962, 0.3242], ["Si", 0.125, 0.125, 0.2835], ["Si", 0.375, 0.375, 0.2835], ["Si", 0.125, 0.625, 0.2835], ["Si", 0.375, 0.875, 0.2835], ["Si", 0.625, 0.125, 0.2835], ["Si", 0.875, 0.375, 0.2835], ["Si", 0.625, 0.625, 0.2835], ["Si", 0.875, 0.875, 0.2835], ["Si", 0.0, 0.0, 0.243], ["Si", 0.25, 0.25, 0.243], ["Si", 0.0, 0.5, 0.243], ["Si", 0.25, 0.75, 0.243], ["Si", 0.5, 0.0, 0.243], ["Si", 0.75, 0.25, 0.243], ["Si", 0.5, 0.5, 0.243], ["Si", 0.75, 0.75, 0.243], ["Si", 0.125, 0.375, 0.2025], ["Si", 0.375, 0.125, 0.2025], ["Si", 0.125, 0.875, 0.2025], ["Si", 0.375, 0.625, 0.2025], ["Si", 0.625, 0.375, 0.2025], ["Si", 0.875, 0.125, 0.2025], ["Si", 0.625, 0.875, 0.2025], ["Si", 0.875, 0.625, 0.2025], ["Si", 0.0, 0.25, 0.162], ["Si", 0.25, 0.0, 0.162], ["Si", 0.0, 0.75, 0.162], ["Si", 0.25, 0.5, 0.162], ["Si", 0.5, 0.25, 0.162], ["Si", 0.75, 0.0, 0.162], ["Si", 0.5, 0.75, 0.162], ["Si", 0.75, 0.5, 0.162], ["Si", 0.125, 0.125, 0.1215], ["Si", 0.375, 0.375, 0.1215], ["Si", 0.125, 0.625, 0.1215], ["Si", 0.375, 0.875, 0.1215], ["Si", 0.625, 0.125, 0.1215], ["Si", 0.875, 0.375, 0.1215], ["Si", 0.625, 0.625, 0.1215], ["Si", 0.875, 0.875, 0.1215], ["Si", 0.0026, 0.0029, 0.0804], ["Si", 0.2517, 0.2461, 0.0812], ["Si", 0.0034, 0.5011, 0.0802], ["Si", 0.2498, 0.7462, 0.0797], ["Si", 0.4999, 0.0006, 0.081], ["Si", 0.7551, 0.2485, 0.0815], ["Si", 0.4999, 0.503, 0.0793], ["Si", 0.751, 0.7464, 0.0802], ["Si", 0.127, 0.3675, 0.0413], ["Si", 0.3782, 0.1288, 0.0395], ["Si", 0.1278, 0.878, 0.0402], ["Si", 0.3724, 0.6227, 0.0361], ["Si", 0.6373, 0.3801, 0.0419], ["Si", 0.8794, 0.1273, 0.0389], ["Si", 0.626, 0.8752, 0.0413], ["Si", 0.8839, 0.6299, 0.0384], ["Si", 0.9862, 0.2714, 0.9977], ["Si", 0.275, 0.981, 0.0004], ["Si", 0.9692, 0.7949, 0.9998], ["Si", 0.2453, 0.4829, 0.9979], ["Si", 0.5414, 0.2264, 0.005], ["Si", 0.7472, 0.004, 0.0008], ["Si", 0.482, 0.7779, 0.9999], ["Si", 0.7842, 0.4795, 1.0], ["Si", 0.7105, 0.4608, 0.5611], ["O", 0.3587, 0.3659, 0.4164], ["O", 0.5955, 0.2772, 0.8377], ["O", 0.2075, 0.5004, 0.6583], ["O", 0.6426, 0.903, 0.7552], ["O", 0.422, 0.3242, 0.8929], ["O", 0.5709, 0.3398, 0.7431], ["O", 0.0426, 0.6477, 0.812], ["Si", 0.5559, 0.7862, 0.7475], ["O", 0.5237, 0.0932, 0.8778], ["Si", 0.448, 0.6041, 0.7922], ["O", 0.9938, 0.0245, 0.916], ["O", 0.9735, 0.9851, 0.7564], ["O", 0.3469, 0.1903, 0.8362], ["O", 0.0797, 0.4678, 0.5293], ["Si", 0.113, 0.1048, 0.9318], ["O", 0.9512, 0.178, 0.5832], ["O", 0.5502, 0.1008, 0.7276], ["O", 0.5088, 0.267, 0.485], ["O", 0.7092, 0.1163, 0.7901], ["O", 0.7271, 0.5461, 0.9603], ["O", 0.5606, 0.8566, 0.8631], ["O", 0.9444, 0.2641, 0.4989], ["Si", 0.0927, 0.7131, 0.6979], ["O", 0.0535, 0.2189, 0.9563], ["Si", 0.5994, 0.0397, 0.7688], ["O", 0.5248, 0.491, 0.4525], ["O", 0.3603, 0.4793, 0.597], ["O", 0.1587, 0.0315, 0.8169], ["O", 0.4826, 0.6574, 0.5592], ["Si", 0.6153, 0.6122, 0.9372], ["O", 0.8454, 0.4054, 0.557], ["Si", 0.9246, 0.0408, 0.5666], ["O", 0.3874, 0.8894, 0.9872], ["O", 0.6495, 0.4635, 0.6729], ["O", 0.4988, 0.0134, 0.8037], ["O", 0.0282, 0.5286, 0.4421], ["O", 0.6178, 0.063, 0.5105], ["O", 0.8336, 0.5656, 0.7781], ["O", 0.172, 0.0358, 0.735], ["Si", 0.5364, 0.909, 0.6247], ["O", 0.0083, 0.3851, 0.6825], ["O", 0.0426, 0.2033, 0.7838], ["O", 0.1298, 0.5466, 0.9739], ["O", 0.0438, 0.423, 0.6064], ["O", 0.238, 0.7392, 0.6946], ["O", 0.0187, 0.6651, 0.5747], ["O", 0.667, 0.6608, 0.8946], ["O", 0.7781, 0.02, 0.5636], ["O", 0.4716, 0.7945, 0.709], ["Si", 0.5167, 0.4134, 0.4942], ["Si", 0.9407, 0.3096, 0.7802], ["O", 0.5588, 0.7274, 0.9611], ["O", 0.6392, 0.4407, 0.5195], ["O", 0.8732, 0.898, 0.4025], ["Nb", 0.8288, 0.0156, 0.9026], ["O", 0.3358, 0.5879, 0.8233], ["O", 0.5831, 0.5484, 0.8064], ["Nb", 0.1797, 0.6291, 0.8461], ["O", 0.6133, 0.7839, 0.6137], ["O", 0.5105, 0.5114, 0.9291], ["Si", 0.4424, 0.3826, 0.9368], ["Si", 0.2524, 0.0813, 0.851], ["O", 0.8628, 0.367, 0.4181], ["O", 0.3368, 0.9601, 0.8595], ["O", 0.647, 0.8284, 0.5383], ["Si", 0.5852, 0.1453, 0.4721], ["Si", 0.1029, 0.6093, 0.5378], ["O", 0.8833, 0.3749, 0.9841], ["O", 0.6016, 0.9861, 0.6597], ["O", 0.0276, 0.6355, 0.6593], ["O", 0.7025, 0.192, 0.4452], ["Si", 0.3475, 0.4956, 0.6442], ["Si", 0.3731, 0.5576, 0.5556], ["O", 0.8599, 0.8921, 0.9918], ["Si", 0.6221, 0.1104, 0.6848], ["O", 0.5404, 0.9908, 0.5836], ["O", 0.8684, 0.295, 0.7385], ["Nb", 0.8993, 0.2371, 0.6869], ["O", 0.8363, 0.3071, 0.8148], ["O", 0.796, 0.8624, 0.8804], ["Si", 0.7021, 0.6245, 0.789], ["Si", 0.0227, 0.6717, 0.4557], ["O", 0.7454, 0.0268, 0.9481], ["Nb", 0.0049, 0.331, 0.5572], ["O", 0.1381, 0.7384, 0.4334], ["O", 0.5223, 0.2814, 0.96], ["O", 0.637, 0.3905, 0.5971], ["O", 0.0334, 0.852, 0.6894], ["O", 0.1917, 0.219, 0.451], ["O", 0.0055, 0.0959, 0.6817], ["Si", 0.6148, 0.718, 0.5699], ["O", 0.0239, 0.4336, 0.7795], ["O", 0.7157, 0.6085, 0.5699], ["Si", 0.4729, 0.2264, 0.8612], ["O", 0.3193, 0.407, 0.9625], ["O", 0.9644, 0.9313, 0.5981], ["O", 0.4682, 0.7524, 0.7857], ["O", 0.4165, 0.5481, 0.7488], ["Si", 0.4821, 0.9752, 0.8505], ["O", 0.4143, 0.6235, 0.6578], ["O", 0.5028, 0.0544, 0.4448], ["O", 0.8814, 0.717, 0.4471], ["O", 0.3536, 0.8731, 0.4209], ["O", 0.9999, 0.024, 0.5251], ["O", 0.7278, 0.7317, 0.8212], ["Si", 0.7264, 0.2122, 0.8266], ["Nb", 0.1511, 0.6663, 0.9328], ["Si", 0.0901, 0.0652, 0.7762], ["O", 0.4017, 0.8639, 0.6411], ["O", 0.0242, 0.7661, 0.9549], ["O", 0.4065, 0.391, 0.6729], ["O", 0.1819, 0.135, 0.8899], ["O", 0.1411, 0.2293, 0.5358], ["O", 0.3997, 0.4616, 0.5197], ["Nb", 0.5188, 0.4522, 0.7122], ["O", 0.0217, 0.0476, 0.4438], ["Nb", 0.0649, 0.1561, 0.4903], ["O", 0.6339, 0.1134, 0.001], ["Si", 0.9813, 0.5748, 0.7752], ["O", 0.2055, 0.0286, 0.9595], ["Si", 0.645, 0.9762, 0.5484], ["Si", 0.6839, 0.7744, 0.865], ["Si", 0.6677, 0.3485, 0.6422], ["O", 0.1866, 0.8067, 0.6143], ["O", 0.7826, 0.1365, 0.8653], ["O", 0.6523, 0.6695, 0.7449], ["Si", 0.3756, 0.7585, 0.6745], ["Si", 0.0445, 0.9876, 0.7124], ["O", 0.2984, 0.7066, 0.9452], ["O", 0.1694, 0.7621, 0.8767], ["O", 0.5881, 0.2293, 0.6573], ["O", 0.1479, 0.5317, 0.8889], ["Nb", 0.0334, 0.7822, 0.6144], ["O", 0.0525, 0.6919, 0.5018], ["O", 0.2471, 0.632, 0.5469], ["O", 0.8116, 0.3061, 0.6443], ["O", 0.0393, 0.6445, 0.7364], ["Si", 0.0654, 0.4754, 0.6501], ["O", 0.7676, 0.123, 0.6942]]}, "structure_after_r2scan": {"lattice_angstrom": [[10.88, 0.0, 0.0], [0.0, 10.88, 0.0], [0.0, 0.0, 33.577]], "sites_fractional": [["Si", 0.9803, 0.002, 0.3999], ["Si", 0.2545, 0.2622, 0.4082], ["Si", 0.9684, 0.466, 0.4026], ["Si", 0.248, 0.7809, 0.402], ["Si", 0.4606, 0.9732, 0.4059], ["Si", 0.7594, 0.2668, 0.4049], ["Si", 0.4651, 0.4692, 0.4069], ["Si", 0.8085, 0.7685, 0.4058], ["Si", 0.119, 0.3668, 0.3653], ["Si", 0.3659, 0.1221, 0.3659], ["Si", 0.1209, 0.8889, 0.3604], ["Si", 0.3652, 0.6253, 0.3691], ["Si", 0.615, 0.3746, 0.3661], ["Si", 0.8658, 0.135, 0.3617], ["Si", 0.622, 0.8635, 0.3726], ["Si", 0.8772, 0.618, 0.3618], ["Si", 0.9986, 0.2493, 0.3224], ["Si", 0.2504, 0.0048, 0.3216], ["Si", 0.0016, 0.7493, 0.3229], ["Si", 0.2458, 0.4985, 0.3257], ["Si", 0.4965, 0.2456, 0.3248], ["Si", 0.7416, 0.9944, 0.3262], ["Si", 0.4989, 0.7455, 0.3272], ["Si", 0.743, 0.4971, 0.3239], ["Si", 0.125, 0.125, 0.2835], ["Si", 0.375, 0.375, 0.2835], ["Si", 0.125, 0.625, 0.2835], ["Si", 0.375, 0.875, 0.2835], ["Si", 0.625, 0.125, 0.2835], ["Si", 0.875, 0.375, 0.2835], ["Si", 0.625, 0.625, 0.2835], ["Si", 0.875, 0.875, 0.2835], ["Si", 0.0, 0.0, 0.243], ["Si", 0.25, 0.25, 0.243], ["Si", 0.0, 0.5, 0.243], ["Si", 0.25, 0.75, 0.243], ["Si", 0.5, 0.0, 0.243], ["Si", 0.75, 0.25, 0.243], ["Si", 0.5, 0.5, 0.243], ["Si", 0.75, 0.75, 0.243], ["Si", 0.125, 0.375, 0.2025], ["Si", 0.375, 0.125, 0.2025], ["Si", 0.125, 0.875, 0.2025], ["Si", 0.375, 0.625, 0.2025], ["Si", 0.625, 0.375, 0.2025], ["Si", 0.875, 0.125, 0.2025], ["Si", 0.625, 0.875, 0.2025], ["Si", 0.875, 0.625, 0.2025], ["Si", 0.0, 0.25, 0.162], ["Si", 0.25, 0.0, 0.162], ["Si", 0.0, 0.75, 0.162], ["Si", 0.25, 0.5, 0.162], ["Si", 0.5, 0.25, 0.162], ["Si", 0.75, 0.0, 0.162], ["Si", 0.5, 0.75, 0.162], ["Si", 0.75, 0.5, 0.162], ["Si", 0.125, 0.125, 0.1215], ["Si", 0.375, 0.375, 0.1215], ["Si", 0.125, 0.625, 0.1215], ["Si", 0.375, 0.875, 0.1215], ["Si", 0.625, 0.125, 0.1215], ["Si", 0.875, 0.375, 0.1215], ["Si", 0.625, 0.625, 0.1215], ["Si", 0.875, 0.875, 0.1215], ["Si", 0.0036, 0.002, 0.0807], ["Si", 0.2521, 0.2459, 0.0816], ["Si", 0.0037, 0.501, 0.0805], ["Si", 0.25, 0.7452, 0.0798], ["Si", 0.5001, 0.0004, 0.0814], ["Si", 0.7552, 0.2492, 0.0815], ["Si", 0.5004, 0.502, 0.0794], ["Si", 0.752, 0.7454, 0.0806], ["Si", 0.1279, 0.3678, 0.0418], ["Si", 0.3784, 0.1294, 0.0397], ["Si", 0.1282, 0.8768, 0.0401], ["Si", 0.3739, 0.6228, 0.0361], ["Si", 0.637, 0.3802, 0.0413], ["Si", 0.8817, 0.1281, 0.0396], ["Si", 0.628, 0.8749, 0.0423], ["Si", 0.8845, 0.6291, 0.0385], ["Si", 0.9867, 0.2721, 0.999], ["Si", 0.2767, 0.9804, 0.0015], ["Si", 0.9696, 0.7939, 0.0001], ["Si", 0.2487, 0.4811, 0.9987], ["Si", 0.5431, 0.2237, 0.0054], ["Si", 0.7505, 0.0037, 0.0024], ["Si", 0.4839, 0.7787, 0.0014], ["Si", 0.7851, 0.4798, 0.0001], ["Si", 0.7155, 0.4634, 0.5584], ["O", 0.3583, 0.368, 0.4173], ["O", 0.5953, 0.2817, 0.8365], ["O", 0.2157, 0.5002, 0.6577], ["O", 0.6468, 0.9079, 0.7551], ["O", 0.4271, 0.327, 0.8933], ["O", 0.5756, 0.3386, 0.7413], ["O", 0.0567, 0.641, 0.8122], ["Si", 0.5629, 0.7895, 0.747], ["O", 0.5259, 0.0957, 0.8757], ["Si", 0.4593, 0.6024, 0.7912], ["O", 0.9971, 0.0258, 0.9153], ["O", 0.9761, 0.9815, 0.7564], ["O", 0.3462, 0.1955, 0.8365], ["O", 0.0865, 0.4714, 0.5295], ["Si", 0.115, 0.1054, 0.9331], ["O", 0.9534, 0.1814, 0.5838], ["O", 0.5582, 0.1035, 0.7251], ["O", 0.5061, 0.2691, 0.4836], ["O", 0.7095, 0.1202, 0.7897], ["O", 0.7311, 0.5478, 0.9598], ["O", 0.5607, 0.8595, 0.8594], ["O", 0.9499, 0.2658, 0.4986], ["Si", 0.1019, 0.7115, 0.6969], ["O", 0.0535, 0.2181, 0.9574], ["Si", 0.601, 0.0449, 0.7674], ["O", 0.525, 0.4951, 0.4515], ["O", 0.3673, 0.487, 0.5959], ["O", 0.1526, 0.0379, 0.8192], ["O", 0.4844, 0.6645, 0.557], ["Si", 0.6163, 0.6141, 0.9382], ["O", 0.8506, 0.4097, 0.5556], ["Si", 0.9267, 0.0455, 0.5661], ["O", 0.3905, 0.8908, 0.988], ["O", 0.659, 0.465, 0.6721], ["O", 0.4964, 0.0197, 0.8011], ["O", 0.0295, 0.529, 0.4424], ["O", 0.6198, 0.0709, 0.5097], ["O", 0.8451, 0.5756, 0.7769], ["O", 0.1762, 0.0319, 0.7373], ["Si", 0.5402, 0.9099, 0.6223], ["O", 0.0186, 0.3832, 0.6814], ["O", 0.0387, 0.2018, 0.782], ["O", 0.1351, 0.5423, 0.9728], ["O", 0.0498, 0.4238, 0.6055], ["O", 0.2467, 0.7409, 0.6935], ["O", 0.0236, 0.669, 0.5749], ["O", 0.6616, 0.6653, 0.8948], ["O", 0.7794, 0.0241, 0.5632], ["O", 0.478, 0.7997, 0.7086], ["Si", 0.5171, 0.4153, 0.4924], ["Si", 0.9394, 0.3102, 0.7776], ["O", 0.5614, 0.7294, 0.9622], ["O", 0.64, 0.4385, 0.5182], ["O", 0.8673, 0.9049, 0.4051], ["Nb", 0.8314, 0.0228, 0.9027], ["O", 0.3515, 0.5825, 0.8234], ["O", 0.596, 0.5487, 0.8042], ["Nb", 0.1943, 0.6248, 0.8467], ["O", 0.6176, 0.7855, 0.6113], ["O", 0.5117, 0.5119, 0.9316], ["Si", 0.4466, 0.3808, 0.9381], ["Si", 0.2527, 0.0862, 0.852], ["O", 0.862, 0.3699, 0.4186], ["O", 0.338, 0.9641, 0.8579], ["O", 0.6498, 0.8341, 0.5361], ["Si", 0.5843, 0.1486, 0.4702], ["Si", 0.1053, 0.6143, 0.5372], ["O", 0.8836, 0.3743, 0.9842], ["O", 0.6032, 0.988, 0.6575], ["O", 0.036, 0.6344, 0.6589], ["O", 0.7021, 0.1954, 0.4443], ["Si", 0.3553, 0.4969, 0.6431], ["Si", 0.3761, 0.563, 0.5538], ["O", 0.8596, 0.8901, 0.9911], ["Si", 0.6298, 0.112, 0.6822], ["O", 0.5416, 0.9927, 0.5818], ["O", 0.869, 0.2945, 0.7355], ["Nb", 0.9083, 0.237, 0.6845], ["O", 0.8349, 0.3126, 0.8122], ["O", 0.7917, 0.8693, 0.8817], ["Si", 0.7128, 0.6304, 0.7883], ["Si", 0.0244, 0.6729, 0.4549], ["O", 0.7538, 0.0358, 0.9487], ["Nb", 0.0116, 0.331, 0.5545], ["O", 0.1433, 0.7388, 0.4346], ["O", 0.5261, 0.2762, 0.9596], ["O", 0.6437, 0.3972, 0.5961], ["O", 0.041, 0.8508, 0.6895], ["O", 0.1939, 0.2201, 0.4506], ["O", 0.0161, 0.0951, 0.6826], ["Si", 0.6183, 0.7221, 0.5668], ["O", 0.026, 0.4314, 0.7766], ["O", 0.7179, 0.6121, 0.5666], ["Si", 0.4741, 0.2305, 0.8608], ["O", 0.3238, 0.4015, 0.9643], ["O", 0.9647, 0.9357, 0.5983], ["O", 0.4764, 0.7514, 0.7849], ["O", 0.4267, 0.5481, 0.7476], ["Si", 0.4826, 0.9793, 0.848], ["O", 0.4236, 0.6224, 0.659], ["O", 0.5024, 0.0532, 0.4449], ["O", 0.8838, 0.7195, 0.4464], ["O", 0.354, 0.874, 0.4211], ["O", 0.0027, 0.0267, 0.5252], ["O", 0.7347, 0.7333, 0.8222], ["Si", 0.7271, 0.2171, 0.826], ["Nb", 0.1532, 0.6654, 0.9334], ["Si", 0.0897, 0.0641, 0.7771], ["O", 0.4074, 0.8614, 0.6396], ["O", 0.0239, 0.7623, 0.9549], ["O", 0.415, 0.3903, 0.6708], ["O", 0.1874, 0.1381, 0.8918], ["O", 0.1443, 0.2302, 0.5357], ["O", 0.4019, 0.4649, 0.5189], ["Nb", 0.5262, 0.452, 0.7104], ["O", 0.0194, 0.0517, 0.4436], ["Nb", 0.0693, 0.1551, 0.4885], ["O", 0.6329, 0.1085, 0.0014], ["Si", 0.9929, 0.5753, 0.7746], ["O", 0.2067, 0.0269, 0.9602], ["Si", 0.6475, 0.9818, 0.5465], ["Si", 0.6837, 0.7782, 0.8652], ["Si", 0.6763, 0.3522, 0.6404], ["O", 0.1872, 0.8158, 0.6142], ["O", 0.7851, 0.1444, 0.8648], ["O", 0.6631, 0.6769, 0.7442], ["Si", 0.3844, 0.7591, 0.6739], ["Si", 0.0507, 0.9855, 0.713], ["O", 0.2975, 0.7092, 0.9474], ["O", 0.1829, 0.7593, 0.8761], ["O", 0.5969, 0.2324, 0.6553], ["O", 0.1586, 0.5277, 0.8884], ["Nb", 0.0347, 0.7874, 0.6142], ["O", 0.0509, 0.6938, 0.5015], ["O", 0.2496, 0.6376, 0.5466], ["O", 0.8198, 0.3095, 0.6429], ["O", 0.0529, 0.6453, 0.7362], ["Si", 0.0735, 0.4753, 0.6486], ["O", 0.7761, 0.1208, 0.6905]]}, "definitions": "The barrier for holes is the channel's valence edge less the insulator's, and that for electrons is the insulator's conduction edge less the channel's. By our own rule, the glass's valence edge passes over one filled level for every 20 anions, which in oxides usually puts it 0.2 to 0.7 eV under the highest, and with nitrogen can put it further. Its conduction edge passes over up to as many empty levels that are spread over fewer than ten atoms.", "notes_on_the_results": {"why_null": "Most of this design's stacks have no gap, so charge can cross their interfaces and pin the line-up. The mean barriers are left null, as are those of each stack with no gap."}, "run_times": ["r²SCAN and HSE06 on the channel's crystal in our DFT code (8 atoms): 26 s on 16 vCPUs (Intel Xeon).", "melt, quench and vibrations of the glass with PET-MAD, 6 runs (124 atoms): 2,899 to 3,081 s each on 4 vCPUs (AMD EPYC).", "r²SCAN relaxation of the glass in our DFT code, 6 runs (124 atoms): 140 to 520 s each on 16 vCPUs (AMD EPYC, Intel Xeon).", "levels of the glass in our DFT code, once with HSE06 and twice with dielectric-dependent PBE0, 6 runs (124 atoms): 265 to 949 s each on 16 vCPUs (AMD EPYC, Intel Xeon).", "melt and quench of the insulator on the channel with PET-MAD, 10 runs (228 atoms): 912 to 1,240 s each on 16 vCPUs (AMD EPYC).", "r²SCAN relaxation of the stack in our DFT code, 10 runs (228 atoms): 105 to 507 s each on 16 vCPUs (AMD EPYC, Intel Xeon)."]}